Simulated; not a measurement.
{"material": "amorphous SiO₂/largely crystalline HfO₂ with an oxide layer of Li, at 10.9×10¹⁴ cations/cm²", "family": "thinner and thicker dipole layers between amorphous silica and largely crystalline hafnia", "design": {"dopant": "Li", "codopant": null, "share": 50, "cations": 12}, "added_cations_1e14_per_cm2": {"Li": 10.88}, "method": "Learned potentials made this structure. NEP89 quenched the two films, and PET-MAD relaxed them, and then, with every mass set to 25 u, melted the middle of the stack at 5000 K, held it at 3200 K for 4.5 ps, cooled it to 1400 K in 9 ps and then to 100 K, and relaxed it. r²SCAN at 500 eV (PAW, Γ point, dipole correction) then relaxed it for up to 12 steps, towards 0.12 eV/Å. Atoms tagged 0 stayed where the potentials put them, and those tagged 2 moved as one body. The undoped stacks' and crystalline oxides' values were calculated beforehand in the DFT code, with the same PAW files. A threshold shift is the vacuum step of a blank, which is the same stack with a layer of HfO₂, less this stack's. The blank's layer has as many cations as this one. What HSE06 adds to the blank is taken from a blank with eight. No cell was tested for whether bonds still join the silica to the hafnia.", "check_against_measurements": "At this dose the method failed its check. With La, Al and Y, mean shifts from the blank were 0.37 V off, where predicting no shift gives 0.29, though the three came out in the measured order. From the stack with no layer, which wasn't the check's zero, they were 0.20 V off. The measured values were interpolated or scaled from other doses, and the other elements and quantities are unchecked at this one. No measured shift was compared for Li.", "limits": "There is no silicon channel, gate metal or fixed charge, and the layer was put at the interface by hand. The potentials have no explicit long-range electrostatics. PET-MAD's energies favour large dipoles more than r²SCAN's do, so it probably exaggerates differences between layers. The slab's free faces can set its gap. The melt's height is fixed by an assumed volume for each oxide, which the added thickness mostly repeats.", "note": "This is one small glass. Its step scatters from glass to glass by 0.6 to 1.2 V, depending on the layer, so only the mean of many is a prediction. A state's shares are as the DFT code divides it among the atoms, and another division would give other shares.", "zero_of_the_shifts": "The blank only adds HfO₂ to HfO₂, which should shift nothing, yet its vacuum step lies 0.41 ± 0.05 V from that of the stack with no layer, for an unknown cause. So the zero of these shifts is unsure by about that much, and those from the blank were mostly more negative than the measured ones.", "threshold_shift_of_all_cells_V": {"mean": -1.073, "standard_error": 0.085, "cells": 125, "mean_from_the_stack_with_no_layer": -0.671}, "r2SCAN": {"vacuum_step_hafnia_less_silica_eV": 0.527, "slab_gap_eV": 3.479, "highest_filled_state_shares": {"Si": 0.0, "O": 0.93, "Hf": 0.04, "Li": 0.02}, "lowest_empty_state_shares": {"Si": 0.26, "O": 0.68, "Hf": 0.0, "Li": 0.05}, "threshold_shift_V": -2.051, "largest_force_left_eV_per_angstrom": 0.057, "dopants": {"Li": {"effective_coordination_number": 2.92, "oxygen_bond_angstrom": 1.954, "share_of_its_oxygens_on_Si": 0.6, "share_of_its_oxygens_on_Hf": 0.6}}, "Si_O_Si_bridges": 42, "oxygens_on_one_Si": 12, "O_O_bonds": 0}, "structure_from_the_learned_potentials": {"cell_angstrom": [10.5, 10.5, 28.0], "elements": "Si O O O O O O O O O Si Si O Si O O O O O Si O O Si Si Si O O Si O O O O O Si Si Si Si O O O Si O Si O O Si O Si O O O O O O O Si Si O O Si O Si Si O O Si O O O O O Si Hf Hf O Hf Hf O O O Hf O Hf O O O O O O O O O O O Hf Hf O O O O O O O O O O O Hf O O O Hf O Hf Hf O Hf O O Hf O Hf Hf O O Hf O O Hf O O Hf Hf O Hf O O O Hf O Hf O O Hf Li O Li O Li Li O Li O Li O O Li Li Li Li Li Li", "tags": "010010000000111110100001100110100011110101010110101010110010011000011110111212122212222222211122112221121221121212111212122211122111212111121221111111111111111111", "positions_angstrom": [[1.001, 0.464, 6.295], [1.098, 9.933, 10.266], [0.733, 9.462, 5.668], [10.414, 1.648, 5.954], [3.08, 7.778, 10.858], [9.079, 9.995, 8.632], [3.467, 5.588, 7.507], [7.79, 6.24, 5.307], [2.524, 7.428, 5.682], [0.857, 7.606, 7.62], [3.625, 1.691, 6.759], [9.263, 5.832, 5.89], [7.867, 10.006, 13.899], [3.92, 9.0, 11.502], [6.519, 3.955, 11.726], [5.126, 9.55, 16.948], [7.169, 6.536, 11.675], [1.061, 4.887, 7.857], [10.401, 1.44, 10.131], [0.24, 6.236, 8.25], [2.949, 3.075, 7.246], [9.174, 3.035, 7.987], [0.988, 7.881, 6.018], [7.648, 5.04, 11.269], [2.459, 3.694, 11.18], [4.939, 6.402, 5.359], [7.831, 2.153, 5.929], [1.101, 0.903, 11.193], [0.07, 6.253, 9.856], [4.55, 7.909, 7.439], [5.201, 1.877, 10.337], [6.599, 3.22, 7.987], [0.977, 0.293, 7.901], [2.572, 4.368, 8.12], [7.414, 1.052, 13.973], [10.497, 0.133, 9.17], [0.054, 5.652, 11.425], [7.464, 8.949, 10.462], [10.41, 6.859, 5.297], [5.413, 8.442, 12.062], [3.802, 6.824, 6.474], [7.757, 2.327, 10.209], [9.294, 2.764, 6.363], [7.873, 4.848, 9.658], [5.089, 1.95, 6.091], [6.454, 7.796, 11.002], [2.892, 4.185, 9.656], [7.906, 3.385, 8.964], [2.282, 2.042, 11.143], [3.947, 0.714, 7.992], [6.573, 1.464, 12.584], [9.305, 6.053, 7.514], [0.611, 0.685, 12.67], [6.349, 5.993, 7.469], [0.947, 4.269, 11.438], [6.484, 2.37, 11.259], [7.565, 9.588, 8.963], [6.233, 4.165, 5.532], [0.327, 6.853, 12.399], [6.339, 5.727, 5.862], [6.504, 0.295, 8.737], [4.983, 0.624, 9.299], [2.213, 2.941, 15.332], [2.498, 0.951, 5.847], [7.126, 8.416, 7.944], [6.422, 2.822, 6.4], [9.533, 4.225, 5.638], [9.116, 4.94, 11.922], [5.62, 7.158, 9.747], [3.526, 4.464, 12.038], [4.337, 9.879, 10.118], [5.906, 7.376, 8.174], [1.736, 3.112, 18.619], [8.678, 3.425, 18.53], [9.592, 2.433, 17.018], [8.77, 7.096, 22.274], [5.329, 8.23, 18.502], [1.767, 8.35, 20.69], [2.745, 1.38, 15.51], [1.77, 0.375, 20.884], [3.519, 9.762, 21.173], [5.269, 8.35, 20.692], [6.797, 5.943, 15.975], [0.022, 5.946, 22.697], [3.519, 3.139, 22.645], [8.77, 5.623, 20.888], [0.019, 8.386, 22.646], [5.268, 3.099, 20.688], [7.015, 3.138, 22.644], [7.019, 8.388, 22.649], [3.521, 0.699, 22.698], [3.074, 9.794, 12.554], [3.501, 4.074, 18.967], [8.445, 10.054, 16.973], [3.52, 4.511, 21.173], [0.019, 9.761, 21.176], [0.025, 7.108, 18.706], [3.813, 6.902, 18.251], [0.02, 3.138, 22.642], [7.018, 0.699, 22.703], [1.77, 3.101, 20.688], [6.964, 9.563, 19.022], [0.058, 4.16, 19.032], [3.52, 5.948, 22.7], [4.825, 6.268, 15.416], [8.768, 8.35, 20.692], [5.271, 0.374, 20.884], [9.218, 3.526, 15.348], [10.102, 5.277, 15.036], [5.268, 5.625, 20.885], [1.825, 6.453, 16.876], [7.019, 9.761, 21.178], [5.357, 4.338, 17.002], [1.771, 7.095, 22.272], [5.422, 3.179, 18.597], [9.456, 7.769, 16.527], [6.681, 0.407, 17.226], [8.768, 0.374, 20.889], [0.8, 2.922, 14.563], [5.27, 1.846, 22.272], [6.829, 7.183, 17.695], [8.769, 1.846, 22.273], [5.269, 7.096, 22.274], [7.018, 5.949, 22.698], [1.791, 1.258, 18.158], [3.218, 0.183, 17.211], [4.749, 1.509, 17.746], [0.02, 0.698, 22.699], [1.77, 1.848, 22.271], [7.186, 2.002, 18.347], [3.489, 9.474, 19.03], [1.919, 7.967, 18.443], [7.018, 4.512, 21.173], [1.908, 9.217, 16.941], [0.02, 4.511, 21.172], [7.327, 4.184, 15.016], [6.991, 4.398, 19.147], [7.526, 7.153, 14.672], [8.92, 8.574, 18.382], [1.772, 5.626, 20.882], [10.344, 6.112, 16.867], [3.515, 8.389, 22.643], [8.768, 3.1, 20.69], [3.593, 5.384, 16.668], [10.482, 2.511, 12.993], [3.465, 3.927, 14.945], [9.284, 6.485, 13.811], [10.409, 9.7, 19.025], [8.378, 8.778, 15.412], [1.495, 8.207, 11.916], [8.645, 4.903, 17.134], [2.617, 8.891, 9.312], [6.547, 1.317, 15.337], [10.442, 0.513, 17.58], [8.791, 1.965, 13.967], [1.94, 3.785, 16.76], [6.609, 8.495, 13.8], [9.647, 0.154, 13.604], [5.708, 3.135, 15.401], [3.722, 6.005, 10.827], [2.323, 0.424, 13.785], [4.167, 4.974, 13.652]]}, "structure_after_r2SCAN": {"cell_angstrom": [10.5, 10.5, 28.0], "elements": "Si O O O O O O O O O Si Si O Si O O O O O Si O O Si Si Si O O Si O O O O O Si Si Si Si O O O Si O Si O O Si O Si O O O O O O O Si Si O O Si O Si Si O O Si O O O O O Si Hf Hf O Hf Hf O O O Hf O Hf O O O O O O O O O O O Hf Hf O O O O O O O O O O O Hf O O O Hf O Hf Hf O Hf O O Hf O Hf Hf O O Hf O O Hf O O Hf Hf O Hf O O O Hf O Hf O O Hf Li O Li O Li Li O Li O Li O O Li Li Li Li Li Li", "tags": "010010000000111110100001100110100011110101010110101010110010011000011110111212122212222222211122112221121221121212111212122211122111212111121221111111111111111111", "positions_angstrom": [[1.001, 0.464, 6.295], [1.078, 9.989, 10.274], [0.733, 9.462, 5.668], [10.414, 1.648, 5.954], [3.077, 7.786, 10.894], [9.079, 9.995, 8.632], [3.467, 5.588, 7.507], [7.79, 6.24, 5.307], [2.524, 7.428, 5.682], [0.857, 7.606, 7.62], [3.625, 1.691, 6.759], [9.263, 5.832, 5.89], [7.79, 10.141, 13.829], [3.915, 9.021, 11.516], [6.494, 4.003, 11.645], [4.965, 9.745, 16.787], [7.221, 6.556, 11.636], [1.061, 4.887, 7.857], [10.39, 1.499, 10.092], [0.24, 6.236, 8.25], [2.949, 3.075, 7.246], [9.174, 3.035, 7.987], [0.988, 7.881, 6.018], [7.665, 5.052, 11.234], [2.487, 3.742, 11.181], [4.939, 6.402, 5.359], [7.831, 2.153, 5.929], [1.069, 0.969, 11.186], [0.069, 6.29, 9.847], [4.55, 7.909, 7.439], [5.161, 1.942, 10.246], [6.599, 3.22, 7.987], [0.977, 0.293, 7.901], [2.572, 4.368, 8.12], [7.318, 1.179, 13.889], [10.488, 0.162, 9.171], [0.052, 5.693, 11.425], [7.463, 8.964, 10.462], [10.41, 6.859, 5.297], [5.409, 8.451, 12.058], [3.802, 6.824, 6.474], [7.738, 2.33, 10.197], [9.294, 2.764, 6.363], [7.888, 4.86, 9.62], [5.089, 1.95, 6.091], [6.464, 7.809, 11.01], [2.918, 4.188, 9.643], [7.906, 3.385, 8.964], [2.268, 2.09, 11.145], [3.947, 0.714, 7.992], [6.45, 1.505, 12.5], [9.305, 6.053, 7.514], [0.553, 0.761, 12.653], [6.349, 5.993, 7.469], [0.995, 4.357, 11.415], [6.425, 2.422, 11.197], [7.565, 9.588, 8.963], [6.233, 4.165, 5.532], [0.262, 6.91, 12.392], [6.339, 5.727, 5.862], [6.504, 0.295, 8.737], [4.977, 0.629, 9.291], [2.06, 3.115, 15.182], [2.498, 0.951, 5.847], [7.126, 8.416, 7.944], [6.422, 2.822, 6.4], [9.533, 4.225, 5.638], [9.137, 4.907, 11.864], [5.624, 7.172, 9.749], [3.584, 4.508, 12.001], [4.332, 9.904, 10.137], [5.906, 7.376, 8.174], [1.554, 3.322, 18.461], [8.49, 3.618, 18.384], [9.443, 2.629, 16.878], [8.596, 7.328, 22.108], [5.164, 8.435, 18.348], [1.592, 8.582, 20.524], [2.582, 1.552, 15.364], [1.596, 0.608, 20.719], [3.345, 9.994, 21.008], [5.095, 8.582, 20.526], [6.625, 6.106, 15.838], [-0.152, 6.178, 22.532], [3.345, 3.371, 22.479], [8.595, 5.856, 20.722], [-0.155, 8.618, 22.481], [5.094, 3.332, 20.523], [6.841, 3.37, 22.478], [6.845, 8.621, 22.484], [3.346, 0.931, 22.532], [3.057, 9.797, 12.573], [3.324, 4.298, 18.772], [8.286, 10.243, 16.808], [3.346, 4.743, 21.008], [-0.155, 9.993, 21.01], [-0.126, 7.349, 18.617], [3.661, 7.107, 18.093], [-0.154, 3.37, 22.477], [6.844, 0.931, 22.537], [1.596, 3.333, 20.523], [6.795, 9.776, 18.857], [-0.116, 4.43, 18.827], [3.346, 6.18, 22.535], [4.639, 6.421, 15.253], [8.594, 8.582, 20.526], [5.097, 0.607, 20.718], [9.07, 3.727, 15.207], [9.992, 5.462, 14.984], [5.094, 5.857, 20.719], [1.645, 6.61, 16.797], [6.845, 9.993, 21.012], [5.212, 4.527, 16.844], [1.597, 7.328, 22.106], [5.25, 3.377, 18.444], [9.281, 7.894, 16.44], [6.52, 0.591, 17.102], [8.594, 0.606, 20.723], [0.654, 3.109, 14.402], [5.096, 2.078, 22.106], [6.627, 7.368, 17.536], [8.595, 2.079, 22.108], [5.095, 7.328, 22.108], [6.844, 6.182, 22.532], [1.624, 1.474, 18.004], [3.056, 0.384, 17.081], [4.589, 1.704, 17.59], [-0.154, 0.931, 22.533], [1.596, 2.08, 22.106], [7.014, 2.205, 18.199], [3.318, 9.688, 18.866], [1.77, 8.173, 18.285], [6.844, 4.744, 21.008], [1.779, 9.394, 16.755], [-0.154, 4.744, 21.007], [7.181, 4.367, 14.831], [6.814, 4.604, 18.984], [7.368, 7.329, 14.548], [8.773, 8.794, 18.25], [1.598, 5.858, 20.716], [10.165, 6.242, 16.858], [3.341, 8.622, 22.478], [8.594, 3.332, 20.524], [3.421, 5.554, 16.56], [10.317, 2.581, 12.906], [3.329, 4.074, 14.817], [9.211, 6.717, 13.823], [10.233, 9.953, 18.856], [8.225, 8.917, 15.339], [1.561, 8.196, 12.146], [8.422, 5.067, 16.974], [2.496, 8.857, 9.42], [6.42, 1.489, 15.208], [10.236, 0.764, 17.418], [8.674, 2.109, 13.84], [1.774, 3.967, 16.599], [6.447, 8.716, 13.787], [9.595, 0.298, 13.678], [5.547, 3.312, 15.232], [3.78, 6.02, 10.799], [2.269, 0.503, 13.746], [4.062, 5.214, 13.645]]}, "run_times": ["melt and quench of 2 cells with the learned potential PET-MAD, 64 runs (162 atoms): 2,382 to 5,534 s each on 4 vCPUs (AMD EPYC, Intel Xeon).", "r²SCAN relaxation, 125 runs (162 atoms): 84 to 815 s each on 16 vCPUs (AMD EPYC, Intel Xeon).", "HSE06 single point, 4 runs (162 atoms): 413 to 590 s each on 16 vCPUs (AMD EPYC)."]}